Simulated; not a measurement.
{"formula": "Mg4Se3S", "space_group": "Pmn2_1", "property": "self-trapping of a carrier as a small polaron", "of": {"carrier": "electron"}, "method": {"name": "r²SCAN+rVV10 supercell at one k-point, searched from several distortions in PBEsol, with the carrier's self-interaction avoided by taking its energy from an orbital of the distorted, neutral cell and its forces from a run with a twentieth of it", "program": "VASP 6.6.1, with our DFT code for the permittivities", "known_error": "In 34 cases in oxides and halides, of which only three were free holes, it agreed with measurement on whether a carrier traps itself."}, "notes": ["A starting distortion around a single atom was calculated for Mg, and for no other element.", "Only a few of the crystal's bonds and sites were distorted, so a trap elsewhere isn't ruled out.", "The remaining notes are on the crystal's structure and ground state.", "The gap in r²SCAN+rVV10 is typically 20 to 30% too narrow, by our tests."], "caution": "The crystal's structure or ground state is in some doubt; see the notes after the results.", "values": {"trapping_energy_eV": 0.0}, "structure": {"cell": {"a": 8.323, "b": 7.207, "c": 6.699}, "sites": [["Mg", "2a", 0, 0.1541, 0], ["Mg", "2a", 0, 0.8302, 0.4823], ["Mg", "4b", 0.2429, 0.6712, 0.0006], ["Se", "2a", 0, 0.163, 0.6161], ["Se", "4b", 0.2492, 0.3322, 0.1167], ["S", "2a", 0, 0.8316, 0.1162]], "relaxed_in": "r²SCAN+rVV10", "starting_structure": "a calculated one from the Alexandria database"}, "ground_state": {"method": "r²SCAN+rVV10", "program": "our DFT code", "energy_above_hull_meV_per_atom": 29, "magnetic_order": "none"}, "notes_on_the_results": {"notes": ["The supercell has 48 atoms, and its images lie 9.8 Å apart. In that cell, at one mean-value k-point, away from Γ, VASP relaxed four starting distortions with PBEsol, in which none bound the electron, and then the likeliest of them with r²SCAN+rVV10. In r²SCAN+rVV10, at that k-point, the undistorted cell's lowest empty orbital is 53% on Se, 30% on Mg and 17% on S, counting only what lies within spheres about the atoms, which would miss much of it if it is s-like.", "No self-trapped electron was found. From the likeliest starting structure it spread too far to count as localised in both functionals, even when the forces that it exerts on the atoms were artificially increased. So the trapping energy is given as 0. A large polaron, wider than the cell, isn't ruled out.", "The remaining notes are on the crystal's structure and ground state.", "Learned potentials relaxed some other structures of this formula and put them higher, and DFT didn't calculate them, so one may still be lower."]}, "run_times": {"this_property": ["Our DFT code, r²SCAN single point, 2 runs (16 atoms): 16 s (24 k-points) and 39 s (96 k-points) on 4 vCPUs (AMD EPYC).", "Our DFT code, r²SCAN single point with band energies (16 atoms, 24 k-points, bands at 72 k-points): 21 s on 16 vCPUs (AMD EPYC).", "Our DFT code, r²SCAN single point with band energies, 2 runs (16 atoms, 24 k-points): 16 s (bands at 5 k-points) and 19 s (bands at 9 k-points) on 4 vCPUs (AMD EPYC).", "Our DFT code, r²SCAN DFPT Γ-point phonons, permittivity and Born charges with their ground state (16 atoms, 24 k-points, further k-points of its own for the field's response): 83 s on 16 vCPUs (AMD EPYC).", "pydefect, finite-size charge corrections: 2 s on 4 vCPUs (Intel Xeon)."]}}